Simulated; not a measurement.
{"formula": "PbTe", "space_group": "Fm-3m", "property": "the optical frequencies, with the atoms that move in each", "method": {"name": "lattice dynamics at Γ, starting from the crystal as relaxed in PBE0", "program": "our DFT code", "run_in": "PBE0", "as_run": ["Our DFT code calculated the vibrations at Γ by perturbation theory in PBE0, for the relaxed crystal."], "by_quantity": ["highest phonon at Γ without LO–TO splitting: PBE0; negative for an imaginary frequency, though too near zero to be told from a real one"], "in_general": "The harmonic frequencies at the zone centre of the primitive cell are calculated in the ground state's own method and magnetic order, for a metal or an insulator. They leave out the longitudinal shift, anharmonicity and the rest of the zone, so they can't show that a crystal is stable. Against 15 or more crystals' measurements, r²SCAN's and HSE06's highest frequency was typically 2 or 3% off, more if soft. Our DFT code gives the force constants, or VASP the forces on displaced atoms, from which our own scripts take them. The scripts impose the crystal's symmetry and the acoustic sum rule, and find the modes."}, "notes": ["Our DFT code calculated the vibrations at Γ by perturbation theory in PBE0, for the relaxed crystal."], "caution": "Some of these results are doubtful; see the notes after them.", "structure": {"cell": {"a": 6.515}, "sites": [["Pb", "4a", 0, 0, 0], ["Te", "4b", 0.5, 0.5, 0.5]], "relaxed_in": "PBE0", "starting_structure": "a measured one from the Crystallography Open Database"}, "values": {"lowest_optical_vibration_at_Γ_in_cm⁻¹": -14, "highest_vibration_at_Γ_without_the_longitudinal_shift_in_cm⁻¹": -14}, "notes_on_the_results": {"notes": ["Optical vibrations at Γ in cm⁻¹: 14i (×3). Its kinetic energy is 62% Te and 38% Pb. In a polar crystal these are the transverse frequencies.", "The lowest frequency is too near zero to tell whether the crystal would distort, since for such a vibration a real one under 20 cm⁻¹ can't be told from an imaginary one.", "With an imaginary vibration, no element's frequency in step with its copies is given, nor the root mean square of all."], "on_the_method": {"caveats": ["The lowest frequency is too near zero to tell whether the crystal would distort, since for such a vibration a real one under 20 cm⁻¹ can't be told from an imaginary one."]}}, "run_times": {"this_calculation": ["Our DFT code, PBE0 DFPT Γ-point phonons with their ground state (2 atoms, 7×7×7 k-mesh): 49 s on 16 vCPUs (Intel Xeon)."]}}